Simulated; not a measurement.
{"formula": "Bi2TeI", "space_group": "R-3m", "property": "band gap", "method": {"name": "HSE06, without phonons or spin–orbit coupling, but for the values that name the coupling", "program": "dft"}, "notes": ["HSE06's band edges were sought on its k-mesh, at points where the ground state's bands lie at or near their edges, and where its own levels pointed to a narrower gap. So a place that symmetry doesn't fix is usually taken from those bands, and is only rough.", "The change that spin–orbit coupling makes to the gap is from HSE06 made self-consistent with it.", "In our tests on 16 gaps under 4 eV, HSE06 with the coupling was 0.2 eV narrower than measured on average, and it can be 1 eV narrower in an ionic crystal.", "Coordinates of k are in the reciprocal axes of the conventional cell."], "caution": "Some of these results are doubtful; see the notes after them.", "structure": {"cell": {"a": 4.374, "c": 55.272}, "sites": [["Bi", "6c", 0, 0, 0.0585], ["Bi", "6c", 0, 0, 0.1818], ["Te", "6c", 0, 0, 0.3055], ["I", "6c", 0, 0, 0.4296]], "relaxed_in": "r²SCAN+rVV10", "starting_structure": "a calculated one from the Materials Project"}, "values": {"band_gap_eV": 0.25, "gap_type": "indirect, but nearly direct", "valence_top_at": "near k = (0.08, 0.01, 0.65)", "conduction_bottom_at": "zone-boundary point k = (0, 0, 1.5)", "least_direct_gap_eV": 0.27, "least_direct_gap_at": "zone-boundary point k = (0, 0, 1.5)", "band_gap_with_spin_orbit_eV": 0.0}, "ground_state": {"method": "r²SCAN+rVV10", "program": "dft", "energy_above_hull_meV_per_atom": 20, "band_gap_eV": 0.15, "band_gap_with_spin_orbit_eV": 0.0, "magnetic_order": "none"}, "notes_on_the_results": {"notes": ["At their nearest, the two edges' k-points lie 0.17 Å⁻¹ apart.", "With the coupling, any gap is under 0.05 eV."], "on_the_method": {"known_error": "In our tests on 27 semiconductors to which it gave under 1 eV, HSE06 missed the measured gap by 0.2 eV on average."}}, "run_times": {"this_property": ["HSE06 single point with band energies, 6 runs (8 atoms): from 24 s (49 k-points, bands at 3 k-points) to 31 s (49 k-points, bands at 4 k-points) on 16 vCPUs (AMD EPYC), summing to 2.9 min.", "HSE06+SOC single point with band energies (8 atoms, 49 k-points, bands at 4 k-points): 2.6 min on 32 vCPUs (AMD EPYC).", "Together these used 2.2 vCPU-hours."]}}